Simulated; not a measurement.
{"formula": "Sc5Sn3", "space_group": "P6_3/mcm", "property": "relaxed structure and ground state", "method": {"name": "r²SCAN", "program": "dft", "spin_orbit_shift_from": {"band gap": "r²SCAN+SOC", "formation energy": "r²SCAN+SOC"}, "in_general": "The crystal is relaxed with density functional theory in a plane-wave PAW code, using r²SCAN, a meta-GGA functional, with spin. DFT starts from a learned potential's guess (PET-MAD or PET-OMat) where that lies near the starting structure, and from the starting structure too where the guess goes far. A few collinear magnetic orders are tried wherever a moment survives, and the relaxation keeps the starting symmetry unless such an order lowers it. All this is at 0 K, for perfectly ordered crystals, without zero-point energy, spin–orbit coupling, a Hubbard U or long-range dispersion forces.", "caveats": ["Grey tin, the reference for Sn, really lies about 0.02 eV per atom below white tin, the metal (Mehl et al., arXiv:2010.07168), and r²SCAN makes that 0.13. So a metal's formation energy can be about 0.1 eV too high for each Sn atom, as our fit to measured intermetallics also finds, with a wide scatter. That changes its energy above competing phases only as far as elemental Sn is one of those competing phases."]}, "notes": ["Grey tin, the reference for Sn, really lies about 0.02 eV per atom below white tin, the metal (Mehl et al., arXiv:2010.07168), and r²SCAN makes that 0.13. So a metal's formation energy can be about 0.1 eV too high for each Sn atom, as our fit to measured intermetallics also finds, with a wide scatter. That changes its energy above competing phases only as far as elemental Sn is one of those competing phases."], "values": {"volume_Å3_per_atom": 23.41, "density_g_per_cm3": 5.15, "formation_energy_eV_per_atom": -0.753, "cohesive_energy_eV_per_atom": 4.49, "band_gap_eV": 0.0, "formation_energy_with_spin_orbit_eV_per_atom": -0.754, "band_gap_with_spin_orbit_eV": 0.0, "magnetic_order": "none"}, "structure": {"cell": {"a": 8.424, "c": 6.094}, "sites": [["Sc", "4d", "1/3", "2/3", 0], ["Sc", "6g", 0.2372, 0, 0.25], ["Sn", "6g", 0.606, 0, 0.25]], "relaxed_in": "r²SCAN", "starting_structure": "a measured one from the Crystallography Open Database", "before_relaxation": {"space_group": "P6_3/mcm", "cell": {"a": 8.35, "c": 6.055}, "sites": [["Sc", "4d", "1/3", "2/3", 0], ["Sc", "6g", 0.2376, 0, 0.25], ["Sn", "6g", 0.6049, 0, 0.25]]}}, "measured": ["Measured at an unlisted temperature: a = 8.350 Å and c = 6.055 Å (Derkach et al., Zeitschrift für Kristallographie - New Crystal Structures 212, 290, 1997; COD 8104090). The relaxed volume is 2.4% larger. In the measured cell, the relaxed fractional coordinates put every atom within 0.01 Å of its measured place."], "notes_on_the_results": {"notes": ["Relaxed Sc₅Sn₃: space group P6_3/mcm, 16 atoms in the primitive cell, 23.41 Å³ per atom, 5.15 g/cm³", "Neighbours: Sc1 has 6 Sn at 3.01 Å and 8 Sc (2 at 3.05 and 6 at 3.62 Å). Sc2 has 5 Sn (2 at 2.89, 1 at 3.11 and 2 at 3.32 Å) and 10 Sc (2 at 3.46, 4 at 3.62 and 4 at 3.64 Å). Sn has 9 Sc at 2.89 to 3.32 Å and 2 Sn at 3.53 Å.", "Formation energy: −0.753 eV per atom, from hcp Sc (space group P6_3/mmc, ferromagnetic in r²SCAN, unlike the real metal; the moments lower it by about 40 meV per atom) and grey Sn (space group Fd-3m).", "Magnetism: no moments.", "No state is clearly lower than this one, of those found from nine collinear starts. On the structure relaxed from parallel spins, rougher runs with fewer k-points give the states these energies in meV per Sc: parallel, −0.4; no moments, 0. With each relaxed and with the full k-points, the lowest of them lies 0.1 meV per Sc below this state, which is too little to count.", "Band gap (r²SCAN): none, so it is a metal. The density of states at the Fermi level, averaged over about 0.1 eV, is 0.62 per eV per atom.", "In r²SCAN it is a metal with spin–orbit coupling and without it. The coupling hardly changes the density of states at the Fermi level.", "In r²SCAN the coupling lowers the formation energy by 0.001 eV per atom, to −0.754."]}, "run_times": {"this_calculation": ["r²SCAN single point, 8 runs (16 atoms): from 13 s (150 k-points, light settings) to 85 s (150 k-points, spin-polarised, light settings) on 4 vCPUs, summing to 4.9 min.", "r²SCAN single point, 6 runs (16 atoms, spin-polarised): from 20 s to 67 s (both of those: 150 k-points, light settings) on 16 vCPUs, summing to 3.8 min.", "r²SCAN relaxation (16 atoms, 150 k-points, 5 steps): 12 s on 16 vCPUs (AMD EPYC).", "r²SCAN single point with band energies (16 atoms, 175 k-points, bands at 78 k-points): 9 s on 16 vCPUs (AMD EPYC).", "r²SCAN single point with density of states (16 atoms, 80 k-points, 640-point k-mesh for the density of states): 9 s on 16 vCPUs (Intel Xeon).", "r²SCAN+SOC single point with density of states (16 atoms, 80 k-points, 640-point k-mesh for the density of states): 28 s on 16 vCPUs (AMD EPYC).", "Together these used 95 vCPU-minutes."]}}